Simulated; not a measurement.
{"formula": "Ba8MgAg2", "space_group": "Cm", "property": "magnetic ground state among collinear orders", "method": {"name": "r²SCAN", "program": "dft", "known_error": "On metals with no moment on V to Ni or in an f shell in our tests, it told rightly whether a magnet has a net moment or is an antiferromagnet in 4 of 7, gave moments to 7 of 18 that have no magnetic order, and made weak magnets' moments several times too large. Its competing phases and elements may have used any of our builds. Put on one zero, their energies agreed within 0.13 meV per atom in nine of ten, but about one magnetic run in fifty ended in another state."}, "notes": ["The moments are spins alone, and a site's is that within a sphere whose radius is about 0.4 of its atom's shortest bond.", "A label such as Ba1 counts that element's sites, in the structure's order.", "r²SCAN can give a metal moments that are too large, or that the real one lacks, and can choose the wrong order."], "caution": "Some of these results are doubtful; see the notes after them.", "structure": {"cell": {"a": 10.91, "b": 15.408, "c": 6.586, "beta": 103.34}, "sites": [["Ba", "2a", 0, 0, 0], ["Ba", "2a", 0.2616, 0, 0.5886], ["Ba", "4b", 0.1301, 0.2494, 0.7921], ["Ba", "4b", 0.3211, 0.3669, 0.3896], ["Ba", "4b", 0.4425, 0.1332, 0.196], ["Mg", "2a", 0.6336, 0, 0.8085], ["Ag", "4b", 0.1312, 0.181, 0.2921]], "relaxed_in": "r²SCAN", "starting_structure": "a calculated one from the Alexandria database"}, "values": {"magnetic_order": "ferromagnetic", "kind_of_order_is_decided_in_this_method": false, "net_moment_μB_per_formula_unit": 0.24, "magnetisation_T": 0.005, "site_moments_μB": {"Ba1": 0.05}, "spin_polarisation_at_fermi_level_percent": -14, "list_of_orders": [{"order": "parallel spins", "energy_meV_per_magnetic_atom": 0}, {"order": "no moments", "energy_meV_per_magnetic_atom": 30}]}, "ground_state": {"method": "r²SCAN", "program": "dft", "energy_above_hull_meV_per_atom": 59}, "notes_on_the_results": {"notes": ["By their coarse meshes of k-points, the list's energies can be several meV off.", "The polarisation is averaged over about 0.1 eV, and is negative since it favours the minority spin.", "The magnetic order is undecided, since no order with opposed spins was tried. The values are for parallel spins.", "This is the lowest state found from two collinear starts. The list's distances and energies, per magnetic atom, are from rougher runs with fewer k-points, on the structure relaxed from parallel spins. With the two compared states relaxed and with the full k-points, the best other state lies 26 meV per magnetic atom higher. Most of the moment lies outside the spheres of the atoms that count as magnetic, so these energies aren't couplings between those atoms' spins. The atoms that count as magnetic here are 1/8 of the Ba."]}}